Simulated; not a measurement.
{"formula": "Dy3AlC", "space_group": "Pm-3m", "property": "phonon spectrum", "method": {"name": "harmonic phonons by finite displacements in r²SCAN", "program": "Our DFT code for the forces and phonopy 4.13 for the interpolation, with our own scripts for the force constants and sums", "known_error": "In our tests on crystals that r²SCAN makes metals without moments, the entropy at 298 K was typically 2% from the measured one and at worst 13% too low (13 crystals), the highest optical frequency at Γ, without any longitudinal shift, typically 4% and at worst 14% (14), and the zone's boundary wasn't tested."}, "notes": ["The force constants are from frozen waves at 6 distinct wavevectors, on a superlattice that is at least 16 Å across.", "The electrons are smeared by 0.15 eV, which weakens any anomaly that comes from the Fermi surface.", "The sums over the modes are given whether or not the crystal survives to each temperature, and leave out anharmonicity, thermal expansion and the electrons' part.", "The sums also lack the part of the 4f electrons that are held in the core.", "The k-points can move a metal's low modes far: in our tests a denser mesh raised one by half in one metal, and made a large imaginary one real in another.", "An instability that the Fermi surface causes between the calculated wavevectors could be missed, as could a weak one to a uniform strain.", "The Debye temperature is that of a Debye spectrum with the same mean frequency, and can lie far from the usual one, which rests on the sound waves.", "The dispersion's lines are in the reciprocal axes of the conventional cell, and run from Γ up to the wave that doubles the primitive cell. A point with * is interpolated, which is least sure for the lowest branches, and can make a real mode imaginary.", "Our tests of these vibrations against measurement had no crystal with a partly filled 4f shell in the core.", "The remaining notes are on the crystal's structure and ground state.", "Dy is calculated as trivalent, with its 4f electrons held in the core, so their moment and levels are left out. Its PAW file is pslibrary's, regenerated with an added f projector that was set by agreement with VASP."], "caution": "Some of these results are doubtful; see the notes after them.", "values": {"has_imaginary_modes": false, "highest_frequency_cm-1": 524, "optical_frequencies_at_gamma_cm-1": [72, 72, 72, 145, 145, 145, 168, 168, 168, 273, 273, 273], "frequencies_at_zone_boundary_cm-1": {"R": [22, 22, 22, 115, 115, 115, 135, 135, 186, 186, 186, 203, 514, 514, 514], "M": [23, 81, 81, 85, 85, 122, 129, 133, 180, 186, 190, 190, 369, 503, 503], "X": [61, 61, 74, 85, 85, 99, 137, 137, 151, 172, 172, 202, 362, 362, 524]}, "dispersion_cm-1": {"(ζ, 0, 0)": {"ζ = 0": [0, 0, 0, 72, 72, 72, 145, 145, 145, 168, 168, 168, 273, 273, 273], "ζ = 1/8*": [25, 25, 40, 73, 74, 74, 145, 145, 147, 169, 169, 176, 291, 291, 330], "ζ = 1/4*": [45, 45, 72, 74, 77, 77, 142, 142, 149, 171, 171, 189, 327, 327, 430], "ζ = 3/8*": [57, 57, 74, 82, 82, 92, 139, 139, 151, 172, 172, 199, 354, 354, 501], "ζ = 1/2": [61, 61, 74, 85, 85, 99, 137, 137, 151, 172, 172, 202, 362, 362, 524]}, "(ζ, ζ, 0)": {"ζ = 0": [0, 0, 0, 72, 72, 72, 145, 145, 145, 168, 168, 168, 273, 273, 273], "ζ = 1/8*": [34, 36, 53, 72, 75, 77, 142, 144, 150, 170, 173, 179, 306, 329, 355], "ζ = 1/4": [52, 59, 72, 76, 80, 100, 136, 138, 161, 174, 181, 190, 351, 422, 463], "ζ = 3/8*": [38, 77, 79, 80, 84, 122, 128, 133, 177, 178, 187, 192, 367, 483, 501], "ζ = 1/2": [23, 81, 81, 85, 85, 122, 129, 133, 180, 186, 190, 190, 369, 503, 503]}, "(ζ, ζ, ζ)": {"ζ = 0": [0, 0, 0, 72, 72, 72, 145, 145, 145, 168, 168, 168, 273, 273, 273], "ζ = 1/8*": [41, 41, 64, 70, 78, 78, 142, 142, 153, 173, 173, 181, 342, 342, 374], "ζ = 1/4*": [53, 53, 61, 94, 94, 102, 136, 136, 172, 180, 180, 190, 436, 436, 468], "ζ = 3/8*": [38, 38, 40, 110, 110, 113, 135, 135, 185, 185, 189, 195, 492, 492, 498], "ζ = 1/2": [22, 22, 22, 115, 115, 115, 135, 135, 186, 186, 186, 203, 514, 514, 514]}}, "density_of_states": {"bin_width_cm-1": 40, "percent_of_modes": [3, 21, 15, 16, 25, 0, 0, 0, 2, 4, 3, 3, 7, 0]}, "mean_frequency_cm-1": 184, "mean_frequency_by_element_cm-1": {"Dy": 101, "Al": 182, "C": 433}, "debye_temperature_of_the_mean_frequency_K": 352, "widest_gap_cm-1": 70, "branch_groups": [{"branches": 12, "range_cm-1": [0, 203], "kinetic_energy_percent": {"Dy": 75, "Al": 25}}, {"branches": 3, "range_cm-1": [273, 524], "kinetic_energy_percent": {"C": 99}}], "zero_point_energy_meV_per_atom": 34.2, "vibrational_free_energy_meV_per_atom": {"50 K": 33, "100 K": 28, "200 K": 7, "298 K": -25, "600 K": -165, "1000 K": -409}, "vibrational_entropy_J_per_K_mol_atoms": {"50 K": 5.3, "100 K": 13.9, "200 K": 26.7, "298 K": 35.5, "600 K": 52.1, "1000 K": 64.6}, "isochoric_heat_capacity_J_per_K_mol_atoms": {"50 K": 8.9, "100 K": 15.8, "200 K": 20.9, "298 K": 22.8, "600 K": 24.3, "1000 K": 24.7}, "isochoric_specific_heat_at_298_K_J_per_g_K": 0.216, "mean_on_site_force_constant_N_per_m": {"Dy": 117, "Al": 53, "C": 136}, "rms_displacement_along_one_axis_at_298_K_Å": {"Dy": 0.092, "Al": 0.096, "C": 0.074}, "rms_displacement_along_one_axis_at_0_K_Å": {"Dy": 0.036, "Al": 0.059, "C": 0.058}}, "structure": {"cell": {"a": 4.871}, "sites": [["Dy", "3c", 0, 0.5, 0.5], ["Al", "1a", 0, 0, 0], ["C", "1b", 0.5, 0.5, 0.5]], "relaxed_in": "r²SCAN", "starting_structure": "a calculated one from the Materials Project"}, "ground_state": {"method": "r²SCAN", "program": "our DFT code", "energy_above_hull_meV_per_atom": 0, "magnetic_order_without_4f_moments": "none"}, "notes_on_the_results": {"notes": ["The zone's boundary is listed only where a wave doubles the cell. The softest mode there has 100% of its kinetic energy on Dy. Dy moves furthest.", "It's calculated as a metal, without LO–TO splitting, so if the real crystal has a gap, the top of each band of modes may be too low.", "The remaining notes are on the crystal's structure and ground state.", "The ground state's bands, in r²SCAN, touch or overlap only slightly, and that functional can close a real gap."]}, "run_times": {"this_property": ["Our DFT code, r²SCAN single point (5 atoms, 864 k-points): 16 s on 4 vCPUs (Intel Xeon).", "Our DFT code, r²SCAN single point, 15 runs: from 23 s (5 atoms, 864 k-points) to 1.9 min (20 atoms, 216 k-points) on 16 vCPUs, summing to 17 min.", "phonopy, phonon spectrum and thermal properties from given force constants (5 atoms): 2 s on 4 vCPUs (Intel Xeon).", "phonopy, phonon density of states from given force constants (5 atoms): 2 s on 4 vCPUs (Intel Xeon).", "phonopy, phonon dispersion from given force constants (5 atoms): 1 s on 4 vCPUs (Intel Xeon).", "Together these used 4.5 vCPU-hours."]}}